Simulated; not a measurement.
{"formula": "ScZrTaO6", "space_group": "P4_2nm", "property": "band gap", "method": {"name": "HSE06, without phonons or spin–orbit coupling, but for the values that name the coupling", "program": "dft"}, "notes": ["HSE06's band edges were sought on its k-mesh, at points where the ground state's bands lie at or near their edges, and where its own levels pointed to a narrower gap. So a place that symmetry doesn't fix is usually taken from those bands, and is only rough.", "The change that spin–orbit coupling makes to the gap is from HSE06 made self-consistent with it.", "Coordinates of k are in the reciprocal axes of the conventional cell."], "values": {"band_gap_eV": 4.93, "gap_type": "indirect", "valence_top_at": "Γ", "conduction_bottom_at": "near k = (0.28, 0, 0)", "least_direct_gap_eV": 5.08, "least_direct_gap_at": "Γ", "band_gap_with_spin_orbit_eV": 4.9, "least_direct_gap_with_spin_orbit_eV": 5.0}, "structure": {"cell": {"a": 4.799, "c": 9.518}, "sites": [["Sc", "2a", 0, 0, 0], ["Zr", "2a", 0, 0, 0.333], ["Ta", "2a", 0, 0, 0.6671], ["O", "4c", 0.1907, 0.1907, 0.5089], ["O", "4c", 0.1918, 0.1918, 0.8252], ["O", "4c", 0.205, 0.205, 0.1688]], "relaxed_in": "r²SCAN", "starting_structure": "a calculated one from the Alexandria database"}, "ground_state": {"method": "r²SCAN", "program": "dft", "energy_above_hull_meV_per_atom": 37, "band_gap_eV": 3.83, "band_gap_with_spin_orbit_eV": 3.8, "magnetic_order": "none"}, "notes_on_the_results": {"on_the_method": {"known_error": "In our tests on 35 oxides of early transition metals to which it gave over 4 eV, HSE06's gap was always wider than the measured one, mostly an edge of absorption, by 1.0 eV on average."}}, "run_times": {"this_property": ["HSE06 single point with band energies, 2 runs (18 atoms): 16 s (18 k-points, bands at 1 k-point) and 24 s (32 k-points, bands at 3 k-points) on 16 vCPUs (AMD EPYC).", "HSE06+SOC single point with band energies (18 atoms, 18 k-points, bands at 1 k-point): 2.0 min on 16 vCPUs (AMD EPYC).", "Together these used 43 vCPU-minutes."]}}